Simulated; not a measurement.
{"formula": "Ba12Pd5In", "space_group": "Immm", "property": "Bader charges", "method": {"name": "r²SCAN, with Bader's analysis of the density", "program": "our DFT code", "known_error": "In our tests on over 100 crystals, our DFT code's and VASP's mean charges of an element differed by 0.01 e in the median, and by about 0.3 e at most, in perchlorates, where our DFT code's match a calculation with all the electrons."}, "notes": ["Sites are numbered by element in the order of the structure's list, and are given only where an element's atoms differ by 0.05 e or more.", "A Bader charge is not an oxidation state: in a salt it's usually smaller, and in an alloy it also counts how the atoms share the space.", "Our own script averages the atoms' charges, and gives any maximum of the density on a bond between two like atoms of a non-metal or metalloid to those atoms.", "The remaining notes are on the crystal's structure and ground state.", "r²SCAN can give a metal moments that are too large, or that the real one lacks, and can choose the wrong order."], "caution": "Some of these results are doubtful; see the notes after them.", "structure": {"cell": {"a": 11.035, "b": 11.407, "c": 11.704}, "sites": [["Ba", "8l", 0, 0.1818, 0.1979], ["Ba", "8m", 0.3115, 0, 0.3271], ["Ba", "8n", 0.3099, 0.1834, 0], ["Pd", "2a", 0, 0, 0], ["Pd", "4g", 0, 0.3745, 0], ["Pd", "4j", 0.5, 0, 0.1191], ["In", "2c", 0.5, 0.5, 0]], "relaxed_in": "r²SCAN", "starting_structure": "a calculated one from the Alexandria database"}, "values": {"mean_charges_e": null}, "ground_state": {"method": "r²SCAN", "program": "our DFT code", "energy_above_hull_meV_per_atom": 44, "magnetic_order": "ferromagnetic"}, "notes_on_the_results": {"notes": ["A run for this analysis departs from the ground state's: a moment differs by 1.51 μB. So one of the two isn't converged, or they are in different states. For that reason its figures, which follow, don't count as the crystal's values.", "Bader charges, in e, as each element's mean: Ba +0.89, Pd −1.57 and In −2.06.", "The density has maxima away from the nuclei, whose 0.80 electrons per formula unit belong to no atom.", "Where an element's atoms differ, their charges by site are: Ba1 +0.84, Ba2 +0.90, Ba3 +0.94, Pd1 −1.97, Pd2 −1.44 and Pd3 −1.50.", "The atoms' regions have mean volumes, in Å³, of: Ba 37.5, Pd 39.6 and In 70.4. They leave out 3% of the cell, where the density is under 0.001 electrons per bohr³ or belongs to no atom.", "The remaining notes are on the crystal's structure and ground state.", "In its magnetic order, a distortion shifts atoms by up to 0.03 Å, which is averaged out in the structure that is given."]}, "run_times": {"this_property": ["Our DFT code, r²SCAN single point with Bader charges (36 atoms, 96 k-points, spin-polarised): 51 min on 32 vCPUs (Intel Xeon).", "Our DFT code, r²SCAN single point with Bader charges (36 atoms, 96 k-points, spin-polarised): 58 min on 16 vCPUs (Intel Xeon).", "Together these used 43 vCPU-hours."]}}